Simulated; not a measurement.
{"formula": "Ba4IrO6", "space_group": "R-3c", "property": "surface energy and band edges", "of": {"face": "(1 0 -1 1)", "termination": "half a plane of O, with half a plane of Ir at 0.48 Å, half a plane of O at 0.96 Å and Ba at 1.33 Å beneath it as cut"}, "method": {"name": "r²SCAN on a slab", "program": "dft", "known_error": "Magnets with a gap are untested, and on ten faces of other crystals ionisation energies were on average 0.8 eV too low in r²SCAN and 0.4 eV off in HSE06, and up to 1.7 and 1.1 too low."}, "notes": ["Those differ slightly, which adds to the error of any difference between the runs, and can by itself fail a check.", "The slab was started in the crystal's magnetic order, and no other was tried at the face.", "The band edges are the crystal's own, and leave out the face's states in the gap.", "The moments are sizes, for each element's outermost atoms, however deep those lie. Each is within a sphere whose radius is about 0.4 of its atom's shortest bond, so a change in that bond at the face changes the value by that alone.", "The cut isn't flat, but goes round some atoms.", "The cut breaks 22.9 Ba–O (2.61 to 2.91 Å) and 1.9 Ir–O (2.12 Å) bonds per nm², for the two new faces together.", "The slab's atoms weren't shaken in DFT, so any distortion that orders the orbitals at the face may have been missed. In our tests with a U on six faces whose ions have a choice of orbitals, shaking lowered two surface energies, by 12 and 23%.", "The slab is bare and stoichiometric. A learned potential (PET-OMat) chose its cut and starting positions, from which r²SCAN relaxed it, with its middle held. A reconstruction may have been missed.", "The values leave out spin–orbit coupling.", "The remaining notes are on the crystal's structure and ground state.", "The magnetic orders were compared without spin–orbit coupling, which is strong on Ir, and can change which is lowest.", "r²SCAN can choose the wrong magnetic order, or give one to a crystal that really has none."], "caution": "The crystal's structure or ground state is in some doubt; see the notes after the results.", "values": {"surface_energy_J_per_m2": 0.99, "ionisation_energy_eV": 3.22, "electron_affinity_eV": 2.86, "gap_at_face_eV": 0.25, "empty_surface_states_below_conduction_bottom_eV": 0.11, "tensile_surface_stress_averaged_over_directions_N_per_m": -0.1, "outer_atoms_move_out_from_slab_middle_A": {"O": {"least": -0.49, "greatest": -0.08}}, "moment_within_spheres_of_topmost_atoms_μB": {"Ir": 0.69}, "their_moment_within_spheres_in_the_crystal_μB": {"Ir": 0.46}}, "structure": {"cell": {"a": 10.257, "c": 12.625}, "sites": [["Ba", "6a", 0, 0, 0.25], ["Ba", "18e", 0.3674, 0, 0.25], ["Ir", "6b", 0, 0, 0], ["O", "36f", 0.0219, 0.1764, 0.4065]], "relaxed_in": "r²SCAN", "starting_structure": "a calculated one from the Materials Project", "slab": {"atoms": 132, "thickness_A": 21.9, "surface_cell": {"a": 10.19, "b": 10.3, "gamma": 90.0}}}, "ground_state": {"method": "r²SCAN", "program": "dft", "energy_above_hull_meV_per_atom": 0, "magnetic_order": "antiferromagnetic"}, "notes_on_the_results": {"notes": ["A calculation of the band edges in HSE06 failed.", "Another cut of this face gives 0.93 J/m², as the mean of its two sides.", "Another cut of this face gives 1.01 J/m², as the mean of its two sides.", "The remaining notes are on the crystal's structure and ground state.", "A distortion to a lower symmetry strains the crystal by up to 0.7% and shifts atoms by up to 0.04 Å, which is averaged out in the structure that is given.", "The ground state's band edges weren't searched for again with spin–orbit coupling, so its gap with that may be too wide.", "Without a U, the gap in r²SCAN of a compound with moments on an open d shell can be several times too narrow."]}, "run_times": {"this_property": ["The learned potential PET-OMat, first guess at the structure, which DFT may not use (44 atoms): 15 s on 4 vCPUs (AMD EPYC).", "The learned potential PET-OMat, screening and relaxations of candidate slabs, 5 runs: from 8 s (at most 96 atoms) to 6.6 min (at most 200 atoms, 4 faces) on 16 vCPUs, summing to 17 min.", "r²SCAN relaxation in a fixed cell, 4 runs (88 atoms, spin-polarised, cell with vacuum): from 5.8 min (12 k-points, 6 steps) to 11 min (9 k-points, 11 steps) on 16 vCPUs (AMD EPYC), summing to 32 min.", "r²SCAN relaxation in a fixed cell, 2 runs (132 atoms, spin-polarised, cell with vacuum): 6.5 min (12 k-points, 4 steps) and 16 min (6 k-points, 15 steps) on 32 vCPUs (AMD EPYC).", "r²SCAN single point, 17 runs (spin-polarised): from 31 s (44 atoms, 45 k-points) to 15 min (132 atoms, 9 k-points, cell with vacuum) on 16 vCPUs (AMD EPYC), summing to 80 min.", "r²SCAN single point (132 atoms, 36 k-points, spin-polarised, cell with vacuum): 54 min on 32 vCPUs (Intel Xeon).", "r²SCAN single point with band energies, 5 runs (spin-polarised): from 16 s (44 atoms, 12 k-points, bands at 1 k-point) to 15 min (132 atoms, 9 k-points, bands at 14 k-points, cell with vacuum) on 16 vCPUs (AMD EPYC), summing to 44 min.", "HSE06 single point with band energies (44 atoms, 12 k-points, bands at 4 k-points, spin-polarised): 2.7 min on 32 vCPUs (Intel Xeon).", "HSE06 single point, unfinished (88 atoms, 6 k-points, spin-polarised, cell with vacuum): 5.0 h on 32 vCPUs (AMD EPYC).", "r²SCAN relaxation in a fixed cell, 2 runs (132 atoms, 9 k-points, spin-polarised, cell with vacuum): 6.2 h (6 steps) and 7.7 h (7 steps) on 16 vCPUs (AMD EPYC).", "HSE06 single point, out of memory (88 atoms, 4 k-points, spin-polarised, cell with vacuum): 18 s on 32 vCPUs (AMD EPYC).", "HSE06 single point, out of memory (88 atoms, 4 k-points, spin-polarised, cell with vacuum): 15 s on 16 vCPUs (AMD EPYC).", "r²SCAN relaxation in a fixed cell, unfinished (132 atoms, 9 k-points, spin-polarised, cell with vacuum): 11 h on 16 vCPUs (AMD EPYC).", "r²SCAN relaxation in a fixed cell, unfinished (220 atoms, 6 k-points, spin-polarised, cell with vacuum): 11 h on 32 vCPUs (AMD EPYC).", "Together these used 979 vCPU-hours.", "These runs were for 5 cuts of its faces together."]}}